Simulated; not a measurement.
{"formula": "Ti3Ru", "space_group": "Immm", "property": "orbital make-up of the electronic states", "method": {"name": "r²SCAN, with Löwdin's projections of the states", "program": "our DFT code", "known_error": "In our tests on 61 crystals, our DFT code and VASP agreed within 0.05 eV on a centre and 1 point on a share nine times in ten, but another choice of orbitals often changes a share by 10 to 60% of itself, and typically moves a centre by 0.1 eV, or by 0.3 for an early metal's d and 0.7 for a metal's p."}, "notes": ["Our DFT code projects the states on free atoms' orbitals, made orthogonal by Löwdin's method, and our own script averages over energy, so counts and shares are approximate.", "A shell's centre is the mean energy of the middle 80% of its filled states, over all its element's atoms, and its marks are the means around their 10% and 90% points. Its count includes its share of the bonds, so a formally empty shell has one too.", "Energies are from the Fermi level, and states are counted down to −12 eV, or −17 for Ti 3d. A shell may have gaps between its marks, so its centre is a mean and needn't be a level. Weight in a distant band can pull a mark far out, and the centre too.", "Densities of states are of both spins, and are converged to about 5%, except beside narrow peaks and in dips. Those at the Fermi level are averaged over about 0.1 eV, so beside a steep edge they take in its tail.", "The rest of the states lies in shells that aren't named, such as most elements' outer s, or in no orbital, as between the atoms. Most metals' empty p shells aren't projected on, so their neighbours' counts and shares take in part of that weight."], "values": {"filled_shells": {"Ti 3d": {"electrons_per_atom": 2.9, "centre_eV": -1.6, "lower_mark_eV": -3.5, "upper_mark_eV": -0.3}, "Ru 4d": {"electrons_per_atom": 7.4, "centre_eV": -2.86, "lower_mark_eV": -3.9, "upper_mark_eV": -1.6}}, "states_at_the_fermi_level_per_eV_per_atom": 1.02, "mean_states_per_eV_per_atom_in_ranges_from_the_fermi_level": {"−1.5 to 0 eV": 1.02, "−0.3 to 0 eV": 1.06, "0 to 0.3 eV": 0.96, "0 to 1.5 eV": 1.08}, "shares_at_the_fermi_level_percent": {"Ti 3d": 82, "Ru 4d": 5, "the rest": 14}, "states_at_the_fermi_level_per_eV_per_atom_of_its_element": {"Ti 3d": 1.11, "Ru 4d": 0.19}}, "structure": {"cell": {"a": 3.1, "b": 4.484, "c": 9.02}, "sites": [["Ti", "2a", 0, 0, 0], ["Ti", "4j", 0.5, 0, 0.272], ["Ru", "2c", 0.5, 0.5, 0]], "relaxed_in": "r²SCAN", "starting_structure": "a calculated one from the Alexandria database"}, "ground_state": {"method": "r²SCAN", "program": "our DFT code", "energy_above_hull_meV_per_atom": 3, "magnetic_order": "none"}, "notes_on_the_results": {"notes": ["Within 1.5 eV of the Fermi level the density of states, per eV and atom and averaged over about 0.1 eV, is highest (2.03) at +1.45 eV. Within 1.5 eV of the Fermi level it is lowest (0.58) at +0.80 eV."]}, "run_times": {"this_property": ["Our DFT code, r²SCAN single point with density of states (4 atoms, 12×12×12 k-mesh, 22×22×22 k-mesh for the density of states): 13 s on 16 vCPUs (AMD EPYC)."]}}